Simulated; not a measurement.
{"formula": "SrCoF4", "space_group": "I4_1/a", "property": "refractive index and optical absorption", "method": {"name": "r²SCAN+U by independent particles, moved to HSE06's gap, without excitons, local fields, phonons or spin–orbit coupling", "program": "dft", "known_error": "We have no test on magnets, and in our tests on 54 other crystals with direct gaps over 1.2 eV, it missed the refractive index measured below the gap by 3% on average."}, "notes": ["In a magnet one shift for all transitions is crude, and those within an ion's own shell, which colour many such crystals, are missing.", "The onsets share the error of HSE06's gap. In our tests on 44 magnetic insulators of 3d metals, HSE06 missed the measured gap, mostly an edge of absorption, by 0.7 eV on average, and was usually too wide.", "Coordinates of k are in the reciprocal axes of the conventional cell.", "The remaining notes are on the crystal's structure and ground state.", "In our tests on five chlorides and bromides, the gap in r²SCAN with a U was up to 1.5 eV too narrow. We have tested no fluoride, whose gap may be several eV too narrow.", "r²SCAN+U can choose the wrong magnetic order, or give one to a crystal that really has none."], "caution": "The crystal's structure or ground state is in some doubt; see the notes after the results.", "structure": {"origin_choice": 2, "cell": {"a": 5.464, "c": 11.523}, "sites": [["Sr", "4a", 0, 0.25, 0.125], ["Co", "4b", 0, 0.25, 0.625], ["F", "16f", 0.175, -0.0021, 0.2856]], "relaxed_in": "r²SCAN+U (U = 2.3 eV on Co)", "starting_structure": "a calculated one from the Alexandria database"}, "values": {"refractive_index_at_long_wavelengths": 1.49, "electronic_permittivity": 2.22, "refractive_index_at_589_nm": 1.5, "birefringence_at_long_wavelengths": 0.001, "birefringence_at_589_nm": 0.001, "abbe_number": 80, "onset_of_direct_absorption_at_1_per_μm_eV": 5.67, "onset_above_band_gap_eV": 0.01, "onset_of_direct_absorption_at_10_per_μm_eV": 8.25, "direct_absorption_at_589_nm_per_μm": 0, "efficiency_of_an_ideal_solar_cell_0.5_μm_thick_by_direct_absorption_percent": 0.0}, "measured": ["Measured on SrCoF4 (phase not stated): refractive index 1.477 (at 589 nm, least principal value)."], "ground_state": {"method": "r²SCAN+U", "program": "dft", "energy_above_hull_meV_per_atom": 37, "magnetic_order": "antiferromagnetic"}, "notes_on_the_results": {"notes": ["Every transition is moved up by 1.01 eV, which makes the least direct gap 5.67 eV, as in HSE06. That is also its band gap, to within 0.02 eV.", "The transition across r²SCAN+U's least direct gap, at a point near k = (0.28, 0.06, 0), is weak: its Kane energy 2|p|²/m is 0.03 eV, as a mean over polarisations (0.04 across c and 0.00 along c). That is summed over the 2 transitions within about 0.03 eV of the lowest. No transition at that point up to 3.0 eV higher has a mean Kane energy of 1 eV.", "Some polarisation reaches 1 per μm at 5.67 eV, and each has done so by 5.91 eV. But they don't all reach it at once until 6.91 eV. By axis, it is first reached at 5.67 eV across c and 5.90 eV along c.", "Up to 13 eV, the mean ε₂, smoothed, has peaks of 0.22 at 7.3 eV and 1.4 at 9.6 eV.", "The remaining notes are on the crystal's structure and ground state.", "Another structure of this formula, one built by analogy with a form of BaCoF₄, in space group Cmc2_1, lies 9 meV per atom below the crystal."]}, "run_times": {"this_property": ["HSE06 single point with band energies (12 atoms, 32 k-points, bands at 3 k-points, spin-polarised): 41 s on 16 vCPUs (AMD EPYC).", "r²SCAN+U single point with independent-particle optics (12 atoms, 245 k-points, 58 empty bands, spin-polarised): 9.3 min on 4 vCPUs (AMD EPYC).", "r²SCAN+U single point with independent-particle optics (12 atoms, 245 k-points, 1 k-point for the optics, 44 empty bands, spin-polarised): 35 s on 16 vCPUs (AMD EPYC).", "Together these used 57 vCPU-minutes."]}}